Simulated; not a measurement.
{"formula": "K2Ni(SO4)2·6H2O", "space_group": "P2_1/c", "property": "orbital make-up of the electronic states", "method": {"name": "r²SCAN+U (U = 2.4 eV on Ni), with Löwdin's projections of the states", "program": "our DFT code", "known_error": "In our tests on eleven compounds of Cr to Ni, VASP's U, which acts on other orbitals than our DFT code's, gave the d states 1 to 9 points more of the valence edge, in one made the lowest empty state another band's, and moved the d states' centre up by up to 0.4 eV and the anion's p down by up to 0.6 in the five where those were compared, while another choice of orbitals often changes a share by 10 to 60% of itself."}, "notes": ["Our DFT code projects the states on free atoms' orbitals, made orthogonal by Löwdin's method, and our own script averages over energy, so counts and shares are approximate.", "A shell's centre is the mean energy of the middle 80% of its filled states, over all its element's atoms, and its marks are the means around their 10% and 90% points. Its count includes its share of the bonds, so a formally empty shell has one too.", "What a shell has below the lowest energy that is counted, as in the 2s bands of N, O and F, is left out, so its count can be short.", "Energies are from the valence-band top, and states are counted down to −12 eV, or −17 for K 3p. A shell may have gaps between its marks, so its centre is a mean and needn't be a level. Weight in a distant band can pull a mark far out, and the centre too.", "The U lowers the filled states of the shell that it acts on and raises the empty ones, so these figures depend on its size.", "The shares of the highest filled and the lowest empty state are means over any states that are degenerate with them. Those within 0.3 eV can differ, since a flatter band nearby can outweigh that state.", "The rest of the states lies in shells that aren't named, such as most elements' outer s, or in no orbital, as between the atoms. Most metals' empty p shells aren't projected on, so their neighbours' counts and shares take in part of that weight.", "The remaining notes are on the crystal's structure and ground state.", "In our tests on oxides of divalent Mn or Ni, the gap in r²SCAN with a U was mostly too narrow, by up to 1.8 eV.", "r²SCAN+U can choose the wrong magnetic order, or give one to a crystal that really has none."], "caution": "The crystal's structure or ground state is in some doubt; see the notes after the results.", "values": {"filled_shells": {"K 3p": {"electrons_per_atom": 6.0, "centre_eV": -11.25, "lower_mark_eV": -11.3, "upper_mark_eV": -11.2}, "Ni 3d": {"electrons_per_atom": 8.2, "centre_eV": -1.82, "lower_mark_eV": -4.7, "upper_mark_eV": -0.5}, "H 1s": {"electrons_per_atom": 0.4, "centre_eV": -7.13, "lower_mark_eV": -8.4, "upper_mark_eV": -4.3}, "S 3p": {"electrons_per_atom": 1.2, "centre_eV": -5.87, "lower_mark_eV": -7.2, "upper_mark_eV": -4.0}, "O 2p": {"electrons_per_atom": 5.0, "centre_eV": -3.27, "lower_mark_eV": -7.3, "upper_mark_eV": -0.5}}, "shares_within_0.3_eV_of_the_valence_band_top_percent": {"O 2p": 73, "Ni 3d": 24, "the rest": 2}, "shares_within_0.3_eV_of_the_conduction_band_bottom_percent": {"Ni 3d": 86, "O 2p": 9, "H 1s": 1, "the rest": 4}, "shares_of_the_highest_filled_state_percent": {"O 2p": 71, "Ni 3d": 26, "the rest": 3}, "shares_of_the_lowest_empty_state_percent": {"Ni 3d": 87, "O 2p": 8, "H 1s": 1, "the rest": 4}, "other_spins_edge_below_the_valence_band_top_eV": 0.28, "other_spins_edge_above_the_conduction_band_bottom_eV": 0.59, "top_and_bottom_have_opposite_spins": true}, "structure": {"cell": {"a": 6.132, "b": 12.101, "c": 8.921, "beta": 104.71}, "sites": [["K", "4e", 0.3449, 0.1569, 0.6357], ["Ni", "2a", 0, 0, 0], ["H", "4e", 0.0014, 0.6894, 0.6398], ["H", "4e", 0.0727, 0.5992, 0.7691], ["H", "4e", 0.0885, 0.123, 0.2518], ["H", "4e", 0.3181, 0.0862, 0.2174], ["H", "4e", 0.3292, 0.6448, 0.5278], ["H", "4e", 0.3408, 0.5571, 0.4012], ["S", "4e", 0.2768, 0.633, 0.0874], ["O", "4e", 0.035, 0.1145, 0.8317], ["O", "4e", 0.0537, 0.6712, 0.1047], ["O", "4e", 0.1644, 0.1118, 0.1687], ["O", "4e", 0.2496, 0.5713, 0.9411], ["O", "4e", 0.3016, 0.5664, 0.5005], ["O", "4e", 0.3846, 0.5593, 0.2185], ["O", "4e", 0.4266, 0.7298, 0.0894]], "relaxed_in": "r²SCAN+U (U = 2.4 eV on Ni)", "starting_structure": "a calculated one from the Materials Project"}, "ground_state": {"method": "r²SCAN+U", "program": "our DFT code", "energy_above_hull_meV_per_atom": 0, "magnetic_order": "ferromagnetic", "kind_of_order_is_decided_in_this_method": false}, "notes_on_the_results": {"notes": ["The highest energy at which K 3p holds most of the states is −11.20 eV, and the next band begins 1.90 eV above that.", "The remaining notes are on the crystal's structure and ground state.", "The magnetic order is undecided, since the lowest states are too close to rank with confidence."]}, "run_times": {"this_property": ["Our DFT code, r²SCAN+U single point with density of states (62 atoms, 45 k-points, 350-point k-mesh for the density of states, spin-polarised): 4.8 min on 16 vCPUs (AMD EPYC)."]}}